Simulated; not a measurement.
{"formula": "SmIr3B2", "space_group": "P6/mmm", "property": "electric field gradients and quadrupole couplings", "method": {"name": "r²SCAN", "program": "our DFT code", "known_error": "These runs use's own PAW data, which differ from the ground state's."}, "notes": ["The gradients are for atoms at rest. Vzz is the tensor's principal value of largest size. A coupling is the size of eQVzz/h, for the isotope's tabulated quadrupole moment Q (Stone, IAEA, INDC(NDS)-0833, 2021).", "Spin–orbit coupling is left out, which can move the gradients at and beside Ir. In our tests it moved some heavy elements' by next to nothing, and Bi's in Bi₂Se₃ by over half.", "In our tests on five metals of lanthanides with 4f in the core, each relaxed in both codes, our DFT code's and VASP's gradients at atoms other than the lanthanide and Pt differed by up to a quarter, and small ones and their asymmetries by more.", "Any hyperfine field from the 4f moments of Sm is left out.", "The remaining notes are on the crystal's structure and ground state.", "Sm is calculated as trivalent, with its 4f electrons held in the core, so their moment and levels are left out. Its PAW file is pslibrary's, regenerated with an added f projector that was set by agreement with VASP.", "The ground state's values with spin–orbit coupling are our DFT code's without it, plus the changes that VASP finds in r²SCAN, since our DFT code can't add it with our PAW files that hold 4f electrons in the core."], "caution": "Some of these results are doubtful; see the notes after them.", "structure": {"cell": {"a": 5.48, "c": 3.127}, "sites": [["Sm", "1a", 0, 0, 0], ["Ir", "3g", 0.5, 0, 0.5], ["B", "2c", "1/3", "2/3", 0]], "relaxed_in": "r²SCAN", "starting_structure": "a calculated one from the Materials Project"}, "values": {"sites": {"Sm": {"Vzz_1e21_V_per_m2": null}, "Ir": {"Vzz_1e21_V_per_m2": 14.5, "asymmetry": 0.47, "Vzz_axis": "along c", "isotope": "191Ir", "quadrupole_coupling_size_MHz": 286, "highest_NQR_line_MHz": 148}, "B": {"Vzz_1e21_V_per_m2": -0.26, "asymmetry": 0.0, "isotope": "11B", "quadrupole_coupling_size_MHz": 0.251, "highest_NQR_line_MHz": 0.125}}}, "ground_state": {"method": "r²SCAN", "program": "our DFT code", "energy_above_hull_meV_per_atom": 20, "magnetic_order_without_4f_moments": "none"}, "notes_on_the_results": {"notes": ["In 10²¹ V/m², Vzz comes out as +25.1 (asymmetry 0.00) at Sm. That isn't given as a value, since the 4f electrons are frozen as a round shell, which leaves out their own gradient.", "By Löwdin's projections in our DFT code, Ir's d orbitals hold 7.86 electrons, and dxy + dx²−y² − (dxz + dyz)/2 − dz² is +0.07, with z along the axis of Vzz. These counts move charge from anions to cations, so they compare only between sites with like neighbours, and to about 0.03 electron. A positive imbalance makes Vzz more positive, but uneven p orbitals, which aren't counted, often outweigh it.", "The gradient at Ir is less sure than the known error says.", "At B, a coarser mesh of k-points may change the gradient by up to a quarter, or by 0.04 × 10²¹ V/m² where it is small."]}, "run_times": {"this_property": ["Our DFT code, r²SCAN single point with electric field gradients (6 atoms, 5,850 k-points): 55 s on 4 vCPUs (Intel Xeon).", "Our DFT code, r²SCAN single point with electric field gradients on a coarser k-mesh as a check (6 atoms, 2,880 k-points): 10 s on 4 vCPUs (Intel Xeon).", "Our DFT code, r²SCAN single point (6 atoms, 1,296 k-points): 10 s on 4 vCPUs (AMD EPYC).", "Together these used 5.0 vCPU-minutes."]}}